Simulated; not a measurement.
{"formula": "Nb4VMo5", "space_group": "P4/mmm", "property": "orbital make-up of the electronic states", "method": {"name": "r²SCAN, with Löwdin's projections of the states", "program": "our DFT code", "known_error": "In our tests on 61 crystals, our DFT code and VASP agreed within 0.05 eV on a centre and 1 point on a share nine times in ten, but another choice of orbitals often changes a share by 10 to 60% of itself, and typically moves a centre by 0.1 eV, or by 0.3 for an early metal's d and 0.7 for a metal's p."}, "notes": ["Our DFT code projects the states on free atoms' orbitals, made orthogonal by Löwdin's method, and our own script averages over energy, so counts and shares are approximate.", "A shell's centre is the mean energy of the middle 80% of its filled states, over all its element's atoms, and its marks are the means around their 10% and 90% points. Its count includes its share of the bonds, so a formally empty shell has one too.", "Energies are from the Fermi level, and states are counted down to −17 eV. A shell may have gaps between its marks, so its centre is a mean and needn't be a level. Weight in a distant band can pull a mark far out, and the centre too.", "Densities of states are of both spins, and are converged to about 5%, except beside narrow peaks and in dips. Those at the Fermi level are averaged over about 0.1 eV, so beside a steep edge they take in its tail.", "The rest of the states lies in shells that aren't named, such as most elements' outer s, or in no orbital, as between the atoms. Most metals' empty p shells aren't projected on, so their neighbours' counts and shares take in part of that weight."], "values": {"filled_shells": {"Nb 4d": {"electrons_per_atom": 4.2, "centre_eV": -2.15, "lower_mark_eV": -3.8, "upper_mark_eV": -0.6}, "V 3d": {"electrons_per_atom": 3.8, "centre_eV": -1.5, "lower_mark_eV": -3.3, "upper_mark_eV": -0.4}, "Mo 4d": {"electrons_per_atom": 5.3, "centre_eV": -2.03, "lower_mark_eV": -3.7, "upper_mark_eV": -0.5}}, "states_at_the_fermi_level_per_eV_per_atom": 0.58, "mean_states_per_eV_per_atom_in_ranges_from_the_fermi_level": {"−1.5 to 0 eV": 1.28, "−0.3 to 0 eV": 0.77, "0 to 0.3 eV": 0.56, "0 to 1.5 eV": 0.51}, "shares_at_the_fermi_level_percent": {"Mo 4d": 45, "Nb 4d": 25, "V 3d": 10, "the rest": 20}, "states_at_the_fermi_level_per_eV_per_atom_of_its_element": {"Nb 4d": 0.37, "V 3d": 0.6, "Mo 4d": 0.52}}, "structure": {"cell": {"a": 3.189, "c": 15.926}, "sites": [["Nb", "2g", 0, 0, 0.1955], ["Nb", "2g", 0, 0, 0.3984], ["V", "1a", 0, 0, 0], ["Mo", "1d", 0.5, 0.5, 0.5], ["Mo", "2h", 0.5, 0.5, 0.0938], ["Mo", "2h", 0.5, 0.5, 0.2966]], "relaxed_in": "r²SCAN", "starting_structure": "a calculated one from the Alexandria database"}, "ground_state": {"method": "r²SCAN", "program": "our DFT code", "energy_above_hull_meV_per_atom": 20, "magnetic_order": "none"}, "notes_on_the_results": {"notes": ["Within 1.5 eV of the Fermi level the density of states, per eV and atom and averaged over about 0.1 eV, is highest (1.81) at −0.70 eV. It stays above half of that from −2.43 to −0.23 eV, which reaches beyond those 1.5 eV. Within 1.5 eV of the Fermi level it is lowest (0.37) at +1.05 eV."]}, "run_times": {"this_property": ["Our DFT code, r²SCAN single point with density of states (10 atoms, 363 k-points, 2,205-point k-mesh for the density of states): 19 s on 16 vCPUs (AMD EPYC)."]}}